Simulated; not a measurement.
{"formula": "LiGaSnF6", "space_group": "P312", "property": "effective masses", "method": {"name": "r²SCAN without spin–orbit coupling or phonons, as the bare bands' conductivity masses, averaged over each edge's carriers at 300 K", "program": "The DFT code and BoltzTraP2 26.3.1", "known_error": "In our tests against HSE06 with spin–orbit coupling, r²SCAN's mean masses were 8% off for the electrons of 12 semiconductors and 13% off for the holes of nine, which were mostly too light."}, "notes": ["A carrier's mass is the harmonic mean over directions.", "The distance to the next band is the least at one k-point, among the states within 0.1 eV of the edge.", "Spin–orbit coupling on its heavy atoms can change the masses markedly.", "Coordinates of k are in the reciprocal axes of the conventional cell.", "The remaining notes are on the crystal's structure and ground state.", "The gap of a halide in r²SCAN is typically 25 to 35% too narrow, by our tests."], "structure": {"cell": {"a": 5.148, "c": 5.148}, "sites": [["Li", "1a", 0, 0, 0], ["Ga", "1c", "1/3", "2/3", 0], ["Sn", "1f", "2/3", "1/3", 0.5], ["F", "6l", 0.043, 0.3505, 0.2082]], "relaxed_in": "r²SCAN", "starting_structure": "a calculated one from the Alexandria database"}, "values": {"electron_mass_mₑ": 0.73, "electron_masses_by_direction_mₑ": {"in the ab plane": 0.79, "along c": 0.63}, "electron_density_of_states_mass_mₑ": 0.77, "effective_density_of_conduction_states_at_300_K_per_cm3": 1.7e+19, "conduction_bottom_at": "A", "distance_to_the_next_conduction_band_eV": 1.18, "hole_mass_mₑ": 1.2, "hole_masses_by_direction_mₑ": {"in the ab plane": 1.4, "along c": 0.95}, "hole_density_of_states_mass_mₑ": 1.8, "effective_density_of_valence_states_at_300_K_per_cm3": 6.1e+19, "valence_top_at": "near k = (0.66, −0.33, 0.19)", "distance_to_the_next_valence_band_eV": 2.88}, "ground_state": {"method": "r²SCAN", "program": "dft", "energy_above_hull_meV_per_atom": 23, "magnetic_order": "none"}, "run_times": {"this_property": ["r²SCAN single point with band energies, 3 runs (9 atoms, 96 k-points): from 6 s (bands at 1 k-point) to 29 s (bands at 160 k-points) on 4 vCPUs (Intel Xeon), summing to 43 s.", "r²SCAN single point with band energies, 3 runs (9 atoms, 96 k-points): from 5 s (bands at 231 k-points) to 8 s (bands at 320 k-points) on 16 vCPUs (AMD EPYC), summing to 19 s.", "BoltzTraP2, band interpolation and Boltzmann transport (9 atoms, 2 bands, 416 irreducible k-points): 15 s on 4 vCPUs (Intel Xeon).", "Together these used 8.9 vCPU-minutes."]}}